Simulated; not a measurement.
{"series": "surface segregation, as the crystal changes (dopant: P; face: (111)-2×2 with adatoms; cover: none)", "what_changes": "the crystal", "about": "These values are gathered from the members' own records, and the series may have further members that aren't given here. A pair of members is compared in the methods that have both. The methods disagree on it if two put it in opposite orders, each by more than any stated margin, and it's otherwise too close to tell if one is within that margin. Signs are counted likewise. A percentage is null where the mean size is within the margin. Agreement between methods doesn't show that they're right.", "quantities": [{"quantity": "the segregation energy from a deep layer to the lowest site in the outermost layer of the atoms that it replaces, with any cover left in place, in eV", "methods_and_checks": ["Plane-wave PAW DFT on slabs in the DFT code, with no zero-point terms. The structures were relaxed with r²SCAN+rVV10, and any other method is a single point on those. This sort of step missed our check against measurements. Against 6 measured segregation enthalpies on Si(001) and Ge(001), r²SCAN+rVV10 was off by 0.29 eV on average (53% of their mean size), and too low in 4. On the same structures the error was 0.30 eV (53%) in HSE06-D3(BJ), 0.26 eV (47%) in rev-vdW-DF2, 0.28 eV (51%) in RPBE. Of 9 differences over 0.3 eV between those cases, r²SCAN+rVV10 had the right sign in 8, and was off by 0.39 eV (72%) on average. The references are all one laboratory's, from growth that may not have reached equilibrium, and no compound was checked. RPBE has no dispersion term, so can put a state that dispersion binds, as it does a large adsorbed molecule, far too high. The methods' agreement is therefore also counted without it. "], "members": [{"member": "Ge", "r²SCAN+rVV10": -0.02, "HSE06-D3(BJ)": 0.03, "rev-vdW-DF2": 0.11, "RPBE": 0.11}, {"member": "Si", "note": "Its own record lists a doubt. Its deep reference's carrier lies at the surface, so the value depends on that depth.", "r²SCAN+rVV10": -0.21, "HSE06-D3(BJ)": -0.17, "rev-vdW-DF2": -0.22, "RPBE": -0.25}], "agreement": {"margin": 0.03, "all methods but RPBE": {"on_each_member's_sign": {"agree": 1, "disagree": 0, "too_close_to_tell": 1}, "on_each_pair's_order": {"agree": 1, "disagree": 0}}, "all methods": {"on_each_member's_sign": {"agree": 1, "disagree": 0, "too_close_to_tell": 1}, "on_each_pair's_order": {"agree": 1, "disagree": 0}}, "HSE06-D3(BJ) against r²SCAN+rVV10": {"on_each_member's_sign": {"agree": 1, "disagree": 0, "too_close_to_tell": 1}, "on_each_pair's_order": {"agree": 1, "disagree": 0}, "mean_difference": 0.045, "mean_absolute_difference_as_percent_of_the_mean_size": 39.1, "mean_absolute_difference_in_changes_between_members_as_percent_of_their_mean_size": 5.3}, "rev-vdW-DF2 against r²SCAN+rVV10": {"on_each_member's_sign": {"agree": 1, "disagree": 0, "too_close_to_tell": 1}, "on_each_pair's_order": {"agree": 1, "disagree": 0}, "mean_difference": 0.06, "mean_absolute_difference_as_percent_of_the_mean_size": 60.9, "mean_absolute_difference_in_changes_between_members_as_percent_of_their_mean_size": 73.7}, "RPBE against r²SCAN+rVV10": {"on_each_member's_sign": {"agree": 1, "disagree": 0, "too_close_to_tell": 1}, "on_each_pair's_order": {"agree": 1, "disagree": 0}, "mean_difference": 0.045, "mean_absolute_difference_as_percent_of_the_mean_size": 73.9, "mean_absolute_difference_in_changes_between_members_as_percent_of_their_mean_size": 89.5}}}, {"quantity": "the segregation energy from a deep layer to the lowest site in the second outermost layer of the atoms that it replaces, with any cover left in place, in eV", "methods_and_checks": ["Plane-wave PAW DFT on slabs in the DFT code, with no zero-point terms. The structures were relaxed with r²SCAN+rVV10, and any other method is a single point on those. This sort of step missed our check against measurements. Against 6 measured segregation enthalpies on Si(001) and Ge(001), r²SCAN+rVV10 was off by 0.29 eV on average (53% of their mean size), and too low in 4. On the same structures the error was 0.30 eV (53%) in HSE06-D3(BJ), 0.26 eV (47%) in rev-vdW-DF2, 0.28 eV (51%) in RPBE. Of 9 differences over 0.3 eV between those cases, r²SCAN+rVV10 had the right sign in 8, and was off by 0.39 eV (72%) on average. The references are all one laboratory's, from growth that may not have reached equilibrium, and no compound was checked. RPBE has no dispersion term, so can put a state that dispersion binds, as it does a large adsorbed molecule, far too high. The methods' agreement is therefore also counted without it. "], "members": [{"member": "Ge", "r²SCAN+rVV10": -0.89, "HSE06-D3(BJ)": -0.84, "rev-vdW-DF2": -0.66, "RPBE": -0.72}, {"member": "Si", "note": "Its own record lists a doubt. Its deep reference's carrier lies at the surface, so the value depends on that depth.", "r²SCAN+rVV10": -1.24, "HSE06-D3(BJ)": -1.15, "rev-vdW-DF2": -1.11, "RPBE": -1.18}], "agreement": {"margin": 0.03, "all methods but RPBE": {"on_each_member's_sign": {"agree": 2, "disagree": 0}, "on_each_pair's_order": {"agree": 1, "disagree": 0}}, "all methods": {"on_each_member's_sign": {"agree": 2, "disagree": 0}, "on_each_pair's_order": {"agree": 1, "disagree": 0}}, "HSE06-D3(BJ) against r²SCAN+rVV10": {"on_each_member's_sign": {"agree": 2, "disagree": 0}, "on_each_pair's_order": {"agree": 1, "disagree": 0}, "mean_difference": 0.07, "mean_absolute_difference_as_percent_of_the_mean_size": 6.6, "mean_absolute_difference_in_changes_between_members_as_percent_of_their_mean_size": 11.4}, "rev-vdW-DF2 against r²SCAN+rVV10": {"on_each_member's_sign": {"agree": 2, "disagree": 0}, "on_each_pair's_order": {"agree": 1, "disagree": 0}, "mean_difference": 0.18, "mean_absolute_difference_as_percent_of_the_mean_size": 16.9, "mean_absolute_difference_in_changes_between_members_as_percent_of_their_mean_size": 28.6}, "RPBE against r²SCAN+rVV10": {"on_each_member's_sign": {"agree": 2, "disagree": 0}, "on_each_pair's_order": {"agree": 1, "disagree": 0}, "mean_difference": 0.115, "mean_absolute_difference_as_percent_of_the_mean_size": 10.8, "mean_absolute_difference_in_changes_between_members_as_percent_of_their_mean_size": 31.4}}}]}